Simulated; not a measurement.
{"formula": "Ag2CuPO4", "space_group": "P1", "property": "spin–orbit splittings at the band edges", "method": {"name": "r²SCAN with spin–orbit coupling", "program": "dft", "known_error": "In our tests on 11 semiconductors with no atom heavier than tellurium, r²SCAN's split-off energies were typically 5% under the measured ones (in Carrier and Wei, arXiv:cond-mat/0403409), while its gaps are usually too narrow, and its spin splittings have had only one test against measurement (Sakano et al., arXiv:1205.3005)."}, "notes": ["The bands, and so the gap, were made self-consistent with spin–orbit coupling, with no atom moved.", "Coordinates of k are in the reciprocal axes of the conventional cell.", "The remaining notes are on the crystal's structure and ground state.", "r²SCAN binds monovalent Cu in oxides too weakly against divalent Cu and the metal, by about 0.1 eV for each Cu atom in our test against measurement. So it makes Cu₂O unstable against CuO and Cu, though the real one is stable.", "r²SCAN puts Cu's and Ag's filled d levels too high, so such a compound's gap is typically 0.8 to 1.5 eV too narrow, and can close."], "caution": "Some of these results are doubtful; see the notes after them.", "values": {"r²SCAN_gap_without_the_coupling_eV": 0.68, "r²SCAN_gap_with_the_coupling_eV": 0.65, "valence_top_at": "near k = (−0.31, 0.5, 0.12)", "conduction_bottom_at": "Γ", "valence_spin_splitting_meV": 44, "conduction_spin_splitting_meV": 0, "conduction_spin_splitting_coefficient_α_eV_Å": 0.07}, "structure": {"cell": {"a": 4.943, "b": 4.941, "c": 5.217, "alpha": 63.92, "beta": 63.77, "gamma": 84.57}, "sites": [["Ag", "1a", 0, 0, 0], ["Ag", "1a", 0.2493, 0.817, 0.4754], ["Cu", "1a", 0.3914, 0.6081, 0.032], ["P", "1a", 0.6972, 0.2441, 0.5153], ["O", "1a", 0.0062, 0.4254, 0.3734], ["O", "1a", 0.4409, 0.3694, 0.7192], ["O", "1a", 0.6313, 0.2416, 0.2531], ["O", "1a", 0.7284, 0.9109, 0.7309]], "relaxed_in": "r²SCAN", "starting_structure": "a calculated one from the Alexandria database"}, "ground_state": {"method": "r²SCAN", "program": "dft", "energy_above_hull_meV_per_atom": 67, "magnetic_order": "none"}, "notes_on_the_results": {"notes": ["r²SCAN's gap with the coupling, 0.65 eV, is well under HSE06's with spin–orbit coupling, 1.60, which can make the spin splittings many times too large.", "Without the coupling, neither edge is a threefold level that lies clear of the other bands, so no split-off energy is given.", "Spins at the valence edge: the band's two branches lie 44 meV apart, with their spins roughly along [1 0 −3]. The edge is a valley away from the k-points at which time reversal makes them meet, so it has no linear coefficient. Of such points the band comes nearest to the edge at the zone-boundary point k = (0.5, −0.5, 0), 40 meV lower, near which its branches part by 2αk, with α of 0.17 eV Å roughly along [2 1 −1] and next to nothing across it.", "Spins at the conduction edge: the band's two branches lie within 1 meV of each other. Near Γ they part by 2αk, with a linear coefficient α of 0.07 eV Å roughly along [3 2 −2] and next to nothing across it. The spins keep mostly to one axis, roughly along [1 1 3]. Their component along it makes up 90% of their squared length, with each direction of k weighted by its splitting squared. By the same measure, Rashba's pattern makes up 45%."]}, "run_times": {"this_property": ["r²SCAN+SOC single point with band energies (8 atoms, 175 k-points, with a search for the band edges over many further k-points): 26 s on 16 vCPUs (AMD EPYC)."]}}